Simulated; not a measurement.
{"formula": "SrIrZnGa2", "space_group": "P4/mmm", "property": "plasma frequency and Fermi velocity", "method": {"name": "r²SCAN", "program": "The DFT code and BoltzTraP2 26.3.1", "known_error": "In our tests on 28 metals, its plasma frequencies missed the measured ones by 13% in the median and were mostly too high, most of all in the magnets Fe and FeSn, at 1.7 and 2.6 times the measured."}, "notes": ["BoltzTraP2 interpolated the bands from 448 irreducible k-points. The sums over the Fermi surface are at 300 K, without spin–orbit coupling. The plasma frequency is Drude's, unscreened. All electrons are taken to have one mean free path λ, which isn't calculated. Correlations that make electrons heavier are left out.", "These are the figures of the magnetic order that is given, and can change much with that order."], "caution": "The crystal's structure or ground state is in some doubt; see the notes after the results.", "values": {"plasma_frequency_eV": 2.89, "rms_fermi_velocity_1e5_m_per_s": 3.47, "resistivity_times_mean_free_path_1e-16_ohm_m2": 22.5, "lowest_plasma_frequency_eV": 2.87, "highest_plasma_frequency_eV": 2.94, "resistivity_times_mean_free_path_along_best_axis_1e-16_ohm_m2": 22.3, "resistivity_times_mean_free_path_along_worst_axis_1e-16_ohm_m2": 23.0, "spin_polarisation_of_current_percent": 17}, "structure": {"cell": {"a": 4.771, "c": 4.865}, "sites": [["Sr", "1a", 0, 0, 0], ["Ir", "1d", 0.5, 0.5, 0.5], ["Zn", "1c", 0.5, 0.5, 0], ["Ga", "2e", 0, 0.5, 0.5]], "relaxed_in": "r²SCAN", "starting_structure": "a calculated one from the Alexandria database"}, "ground_state": {"method": "r²SCAN", "program": "dft", "energy_above_hull_meV_per_atom": 87, "magnetic_order": "ferromagnetic", "kind_of_order_is_decided_in_this_method": false}, "notes_on_the_results": {"notes": ["The plasma frequency is 2.87 eV in the ab plane and 2.94 along c, with a root mean square of 2.89.", "The resistivity times λ is 22.3 × 10⁻¹⁶ Ω m² in the ab plane and 23.0 along c, with a harmonic mean of 22.5.", "The mean plasma frequency is 2.21 eV for the majority spin and 1.87 eV for the minority spin, which add in squares. In these sums the two spins have 0.25 and 0.34 states per eV and atom, with root-mean-square velocities of 4.07 and 2.96 × 10⁵ m/s. With one relaxation time, the current's spin polarisation is 17%, in favour of the majority spin.", "The remaining notes are on the crystal's structure and ground state.", "DFT often gives a metal weak moments that the real one lacks, so this one's may not be real."]}, "run_times": {"this_property": ["r²SCAN single point with band energies (5 atoms, 768 k-points, bands at 75 k-points, spin-polarised): 22 s on 4 vCPUs (AMD EPYC).", "r²SCAN single point with band energies, 4 runs (5 atoms, 768 k-points, spin-polarised): from 9 s to 19 s (both of those: bands at 320 k-points) on 16 vCPUs, summing to 55 s.", "BoltzTraP2, band interpolation and Boltzmann transport, 3 runs (5 atoms, 7 bands): from 6 s (75 irreducible k-points) to 12 s (448 irreducible k-points) on 4 vCPUs, summing to 27 s.", "Together these used 18 vCPU-minutes."]}}